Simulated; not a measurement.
{"formula": "CuSi2P3", "space_group": "Cc", "property": "relaxed structure and formation energy", "method": {"name": "r²SCAN", "program": "dft", "known_error": "On compounds other than oxides and halides in our tests, it missed measured formation enthalpies by 0.06 eV per atom and volumes by 1.6% on average. Its competing phases and elements may have used any of our builds. Put on one zero, their energies agreed within 0.13 meV per atom in nine of ten, but about one magnetic run in fifty ended in another state."}, "notes": ["A learned potential took the relaxation's first steps, and DFT finished it. No distortion of lower symmetry was looked for, except any that an order of spins or orbitals brings, so the crystal may be unstable against one.", "The hull is built from a list of measured and predicted phases of these elements, in the same method. Most of those were relaxed by a learned potential and then loosely by DFT, which in a few left the potential's cell as it was.", "In our tests the cohesive energies of 22 transition metals missed by 0.4 eV per atom on average, and a compound carries its elements' errors in proportion.", "A label such as Si1 counts that element's sites, in the structure's order.", "The formation energy is relative to fcc Cu, diamond Si and black P (measured enthalpies usually start from red P or else from white P, which lies higher)."], "caution": "Some of these results are doubtful; see the notes after them.", "values": {"formation_energy_eV_per_atom": -0.275, "energy_above_hull_meV_per_atom": 0, "cohesive_energy_eV_per_atom": 4.17, "band_gap_eV": 0.52, "gap_is_direct": true, "least_direct_gap_eV": 0.52, "density_g_per_cm3": 3.3, "volume_Å3_per_atom": 17.83, "magnetic_order": "none", "dimensions_of_bonding": 3, "is_polar": true, "nearest_neighbours_Å": {"Si–P": 2.21, "Cu–P": 2.25}, "neighbours": {"Cu": "4 P (2 at 2.25, 1 at 2.26 and 1 at 2.27 Å) [CuP₄ tetrahedron]", "Si1": "4 P at 2.21 to 2.30 Å [SiP₄ tetrahedron]", "Si2": "4 P (1 at 2.21, 1 at 2.28 and 2 at 2.29 Å) [SiP₄ tetrahedron, angles 106 to 113°]", "P1": "2 Si at 2.21 Å and 2 Cu at 2.25 and 2.27 Å", "P2": "1 Cu at 2.26 Å and 3 Si (1 at 2.28, 1 at 2.29 and 1 at 2.30 Å)", "P3": "1 Cu at 2.25 Å and 3 Si (1 at 2.27 and 2 at 2.29 Å)"}, "shortest_distances_of_other_pairs_Å": {"Si–Si": 3.57, "Cu–Si": 3.61, "Cu–Cu": 3.72}, "lowest_mixture_of_other_formulas": [{"formula": "SiP", "space_group": "Cmc2_1", "share_of_atoms": 0.583, "formation_energy_eV_per_atom": -0.182, "structure_is_from": "the Materials Project"}, {"formula": "Cu4SiP8", "space_group": "I4_1/a", "share_of_atoms": 0.339, "formation_energy_eV_per_atom": -0.184, "structure_is_from": "the Materials Project"}, {"formula": "Cu4Si", "space_group": "P2_13", "share_of_atoms": 0.078, "formation_energy_eV_per_atom": -0.081, "structure_is_from": "our own calculations"}], "energy_above_that_mixture_meV_per_atom": -100}, "structure": {"cell": {"a": 6.383, "b": 11.104, "c": 6.389, "beta": 109.06}, "sites": [["Cu", "4a", 0, 0.0859, 0], ["Si", "4a", 0.0054, 0.249, 0.497], ["Si", "4a", 0.4834, 0.0824, 0.4958], ["P", "4a", 0.1176, 0.0832, 0.3729], ["P", "4a", 0.1245, 0.2526, 0.8769], ["P", "4a", 0.1267, 0.4183, 0.374]], "relaxed_in": "r²SCAN", "before_relaxation": {"source": "a calculated one from the Alexandria database", "space_group": "Cc", "cell": {"a": 6.423, "b": 11.177, "c": 6.43, "beta": 109.05}, "sites": [["Cu", "4a", 0, 0.0859, 0], ["Si", "4a", 0.0053, 0.2495, 0.4967], ["Si", "4a", 0.4825, 0.0824, 0.4955], ["P", "4a", 0.117, 0.0835, 0.3729], ["P", "4a", 0.1243, 0.253, 0.8766], ["P", "4a", 0.126, 0.4186, 0.3734]]}}, "notes_on_the_results": {"notes": ["With a gap as narrow as this crystal's, r²SCAN can put the wrong valley lowest, as it does in Ge.", "Through its 4 P, Cu shares corners with 2 Cu (Cu–P–Cu 111°) and 10 Si. Through its 4 P, each Si shares corners with 5 Cu and 7 Si (Si–P–Si 107 to 113°).", "Another structure of this formula, one from the Materials Project in space group Cm, lies 117 meV per atom above the crystal.", "The relaxed crystal is itself among the listed phases, one from Alexandria.", "No moments survive from a start with parallel spins.", "The band gap is direct, at the zone-boundary point k = (0, 1, 0). Here k is in the reciprocal axes of the conventional cell.", "At its size, the gap in r²SCAN is typically 20 to 40% too narrow, by our tests, and can be under half the real one."]}, "run_times": {"relaxation_and_ground_state": ["The learned potential PET-MAD, first guess at the structure, which DFT may not use (12 atoms): 13 s on 4 vCPUs (AMD EPYC).", "r²SCAN single point, 2 runs (12 atoms): 18 s (36 k-points, spin-polarised) and 19 s (192 k-points) on 4 vCPUs (AMD EPYC).", "r²SCAN relaxation (12 atoms, 100 k-points, 5 steps): 14 s on 16 vCPUs (AMD EPYC).", "r²SCAN single point with band energies (12 atoms, 5×5×5 k-mesh, bands at 186 k-points): 13 s on 16 vCPUs (AMD EPYC).", "r²SCAN single point with band energies, 3 runs (12 atoms, 5×5×5 k-mesh): from 13 s (bands at 10 k-points) to 22 s (bands at 17 k-points) on 4 vCPUs, summing to 52 s.", "Together these used 14 vCPU-minutes."]}}